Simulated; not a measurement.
{"formula": "YPd4Ge2", "space_group": "P4_2/mnm", "property": "orbital make-up of the electronic states", "method": {"name": "r²SCAN, with Löwdin's projections of the states", "program": "our DFT code", "known_error": "In our tests on 61 crystals, our DFT code and VASP agreed within 0.05 eV on a centre and 1 point on a share nine times in ten, but another choice of orbitals often changes a share by 10 to 60% of itself, and typically moves a centre by 0.1 eV, or by 0.3 for an early metal's d and 0.7 for a metal's p."}, "notes": ["Our DFT code projects the states on free atoms' orbitals, made orthogonal by Löwdin's method, and our own script averages over energy, so counts and shares are approximate.", "A shell's centre is the mean energy of the middle 80% of its filled states, over all its element's atoms, and its marks are the means around their 10% and 90% points. Its count includes its share of the bonds, so a formally empty shell has one too.", "Energies are from the Fermi level, and states are counted down to −12 eV, or −17 for Y 4d, Ge 4s and Ge 4p. A shell may have gaps between its marks, so its centre is a mean and needn't be a level. Weight in a distant band can pull a mark far out, and the centre too.", "Densities of states are of both spins, and are converged to about 5%, except beside narrow peaks and in dips. Those at the Fermi level are averaged over about 0.1 eV, so beside a steep edge they take in its tail.", "The rest of the states lies in shells that aren't named, such as most elements' outer s, or in no orbital, as between the atoms. Most metals' empty p shells aren't projected on, so their neighbours' counts and shares take in part of that weight.", "The d shell of Y is wide enough to take in part of the neighbours' states, so its weight in the filled states and at the Fermi level can be too high."], "values": {"filled_shells": {"Y 4d": {"electrons_per_atom": 2.0, "centre_eV": -2.73, "lower_mark_eV": -7.7, "upper_mark_eV": -0.3}, "Pd 4d": {"electrons_per_atom": 9.3, "centre_eV": -3.38, "lower_mark_eV": -5.2, "upper_mark_eV": -1.6}, "Ge 4s": {"electrons_per_atom": 1.4, "centre_eV": -9.46, "lower_mark_eV": -10.5, "upper_mark_eV": -3.3}, "Ge 4p": {"electrons_per_atom": 2.9, "centre_eV": -3.82, "lower_mark_eV": -5.8, "upper_mark_eV": -0.6}}, "states_at_the_fermi_level_per_eV_per_atom": 0.46, "mean_states_per_eV_per_atom_in_ranges_from_the_fermi_level": {"−1.5 to 0 eV": 0.49, "−0.3 to 0 eV": 0.49, "0 to 0.3 eV": 0.51, "0 to 1.5 eV": 0.45}, "shares_at_the_fermi_level_percent": {"Pd 4d": 38, "Ge 4p": 31, "Y 4d": 20, "Ge 4s": 2, "the rest": 9}, "states_at_the_fermi_level_per_eV_per_atom_of_its_element": {"Y 4d": 0.63, "Pd 4d": 0.3, "Ge 4s": 0.034, "Ge 4p": 0.5}}, "structure": {"cell": {"a": 7.875, "c": 3.843}, "sites": [["Y", "2a", 0, 0, 0], ["Pd", "8i", 0.1732, 0.5776, 0], ["Ge", "4f", 0.2768, 0.2768, 0]], "relaxed_in": "r²SCAN", "starting_structure": "a calculated one from the Alexandria database"}, "ground_state": {"method": "r²SCAN", "program": "our DFT code", "energy_above_hull_meV_per_atom": 20, "magnetic_order": "none"}, "notes_on_the_results": {"notes": ["Within 1.5 eV of the Fermi level the density of states, per eV and atom and averaged over about 0.1 eV, is highest (0.69) at the lower end of that range. Within 1.5 eV of the Fermi level it is lowest (0.28) at +1.45 eV."]}, "run_times": {"this_property": ["Our DFT code, r²SCAN single point with density of states (14 atoms, 225 k-points, 1,377-point k-mesh for the density of states): 25 s on 16 vCPUs (AMD EPYC)."]}}